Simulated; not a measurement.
{"formula": "K3Cm(PO4)2", "space_group": "P2_1/m", "property": "band gap", "method": {"name": "HSE06, without phonons or spin–orbit coupling, but for the values that name the coupling", "program": "dft", "known_error": "We have no test on such magnets, and in our tests on four magnetic dioxides of actinides HSE06 missed the measured gap by 0.3 eV on average."}, "notes": ["That is with the moments along c, and is only an estimate, since a magnet's band edges may be other states in the two methods.", "Coordinates of k are in the reciprocal axes of the conventional cell.", "The remaining notes are on the crystal's structure and ground state.", "Nearly all the compounds of Cm from which the hull is built are copies of like elements' compounds, so a missing competing phase is likelier than usual.", "r²SCAN can choose the wrong magnetic order, or give one to a crystal that really has none."], "caution": "The crystal's structure or ground state is in some doubt; see the notes after the results.", "structure": {"cell": {"a": 7.424, "b": 5.649, "c": 9.527, "beta": 90.83}, "sites": [["K", "2e", 0.0073, 0.25, 0.1903], ["K", "2e", 0.2999, 0.25, 0.9172], ["K", "2e", 0.8629, 0.25, 0.593], ["Cm", "2e", 0.5066, 0.25, 0.292], ["P", "2e", 0.3051, 0.25, 0.5742], ["P", "2e", 0.7348, 0.25, 0.9134], ["O", "2e", 0.216, 0.25, 0.4262], ["O", "2e", 0.5105, 0.25, 0.5525], ["O", "2e", 0.678, 0.25, 0.069], ["O", "2e", 0.9391, 0.25, 0.8996], ["O", "4f", 0.2484, 0.0268, 0.6562], ["O", "4f", 0.3447, 0.5272, 0.1598]], "relaxed_in": "r²SCAN", "starting_structure": "a guess, made by putting other elements into another crystal's structure, with its cell estimated from like compounds, by learned potentials and a fit to DFT's volumes"}, "values": {"band_gap_eV": 6.7, "gap_type": "indirect", "valence_top_at": "zone-boundary point k = (0, 0.5, 0.5)", "conduction_bottom_at": "Γ", "least_direct_gap_eV": 6.77, "least_direct_gap_at": "Γ", "band_gap_with_spin_orbit_eV": 5.98}, "ground_state": {"method": "r²SCAN", "program": "dft", "energy_above_hull_meV_per_atom": 0, "band_gap_eV": 4.5, "band_gap_with_spin_orbit_eV": 3.78, "magnetic_order": "antiferromagnetic", "kind_of_order_is_decided_in_this_method": false}, "notes_on_the_results": {"notes": ["The gap with spin–orbit coupling is HSE06's, less the 0.72 eV that the coupling takes from the gap in r²SCAN on this structure.", "The remaining notes are on the crystal's structure and ground state.", "The magnetic order is undecided, since the lowest states are too close to rank with confidence.", "The gap depends on the order: in r²SCAN and on the same k-points, another state, with a net moment of 7.0 μB per formula unit, has a gap that is 0.08 eV narrower."]}, "run_times": {"this_property": ["HSE06 single point with band energies (28 atoms, 18 k-points, bands at 6 k-points, spin-polarised): 12 min on 16 vCPUs (AMD EPYC)."]}}